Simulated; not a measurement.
{"formula": "RhSnS", "space_group": "P2_1/c", "property": "effective masses", "method": {"name": "r²SCAN without spin–orbit coupling or phonons, as the bare bands' conductivity masses, averaged over each edge's carriers at 300 K", "program": "The DFT code and BoltzTraP2 26.3.1", "known_error": "We have no test on the edges of a gap that may lie between d levels, whose masses depend strongly on the functional."}, "notes": ["A carrier's mass is the harmonic mean over directions.", "The distance to the next band is the least at one k-point, among the states within 0.1 eV of the edge.", "Coordinates of k are in the reciprocal axes of the conventional cell."], "caution": "Some of these results are doubtful; see the notes after them.", "values": {"electron_mass_mₑ": 2.2, "electron_masses_by_direction_mₑ": {"at 3° from c": 1.7, "across that direction": 2.6}, "electron_density_of_states_mass_mₑ": 2.9, "effective_density_of_conduction_states_at_300_K_per_cm3": 1.3e+20, "conduction_bottom_at": "Γ", "distance_to_the_next_conduction_band_eV": 0.47, "hole_mass_mₑ": 0.43, "hole_masses_by_direction_mₑ": {"at 13° from [10−1]": 0.4, "along b": 0.41, "at 13° from [101]": 0.48}, "hole_density_of_states_mass_mₑ": 0.88, "effective_density_of_valence_states_at_300_K_per_cm3": 2.1e+19, "valence_top_at": "near k = (0.35, 0, 0.23)", "distance_to_the_next_valence_band_eV": 0.0}, "structure": {"cell": {"a": 6.234, "b": 6.208, "c": 6.264, "beta": 111.93}, "sites": [["Rh", "4e", 0.2024, 0.0128, 0.1945], ["Sn", "4e", 0.3516, 0.6319, 0.1272], ["S", "4e", 0.1499, 0.1313, 0.8186]], "relaxed_in": "r²SCAN", "starting_structure": "a calculated one from the Alexandria database"}, "ground_state": {"method": "r²SCAN", "program": "dft", "energy_above_hull_meV_per_atom": 0, "magnetic_order": "none"}, "notes_on_the_results": {"notes": ["The gap of these bands, 0.25 eV, is well under HSE06's with spin–orbit coupling, 0.55, but HSE06 can overstate the gaps of such compounds, so either may be the nearer.", "The remaining notes are on the crystal's structure and ground state.", "In r²SCAN, a gap as narrow as this crystal's is often half the real one, or less."]}, "run_times": {"this_property": ["r²SCAN single point with band energies, 6 runs (12 atoms, 5×5×5 k-mesh): from 9 s (bands at 55 k-points) to 18 s (bands at 320 k-points) on 16 vCPUs (AMD EPYC), summing to 83 s.", "r²SCAN single point with band energies (12 atoms, 5×5×5 k-mesh, bands at 1 k-point): 18 s on 4 vCPUs (AMD EPYC).", "BoltzTraP2, band interpolation and Boltzmann transport (12 atoms, 5 bands, 624 irreducible k-points): 25 s on 4 vCPUs (AMD EPYC).", "Together these used 25 vCPU-minutes."]}}